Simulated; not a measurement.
{"formula": "La3YIn4", "space_group": "P4/mmm", "property": "relaxed structure and formation energy", "method": {"name": "r²SCAN", "program": "dft", "known_error": "On alloys and other crystals with few anions or none in our tests, it missed measured formation enthalpies by 0.05 eV per atom and volumes by 1.5% on average. Its competing phases and elements may have used any of our builds. Put on one zero, their energies agreed within 0.13 meV per atom in nine of ten, but about one magnetic run in fifty ended in another state."}, "notes": ["DFT took every step of the relaxation. No distortion of lower symmetry was looked for, except any that an order of spins or orbitals brings, so the crystal may be unstable against one.", "The hull is built from a list of measured and predicted phases of these elements, in the same method. Most of those were relaxed by a learned potential and then loosely by DFT, which in a few left the potential's cell as it was.", "In our tests the cohesive energies of 22 transition metals missed by 0.4 eV per atom on average, and a compound carries its elements' errors in proportion.", "The states at the Fermi level are averaged over about 0.1 eV.", "A label such as La1 counts that element's sites, in the structure's order.", "The formation energy is relative to double hcp La, hcp Y (ferromagnetic in r²SCAN, unlike the real metal; the moments lower that metal by about 40 meV per Y atom) and tetragonal In.", "Our list of phases has no other structure of this formula, so none was compared."], "caution": "Some of these results are doubtful; see the notes after them.", "structure": {"cell": {"a": 3.873, "c": 15.893}, "sites": [["La", "1a", 0, 0, 0], ["La", "2g", 0, 0, 0.2583], ["Y", "1b", 0, 0, 0.5], ["In", "2h", 0.5, 0.5, 0.1295], ["In", "2h", 0.5, 0.5, 0.3899]], "relaxed_in": "r²SCAN", "before_relaxation": {"source": "a calculated one from the Alexandria database", "space_group": "P4/mmm", "cell": {"a": 3.872, "c": 15.902}, "sites": [["La", "1a", 0, 0, 0], ["La", "2g", 0, 0, 0.2576], ["Y", "1b", 0, 0, 0.5], ["In", "2h", 0.5, 0.5, 0.1289], ["In", "2h", 0.5, 0.5, 0.3885]]}}, "values": {"formation_energy_eV_per_atom": -0.636, "energy_above_hull_meV_per_atom": 19, "cohesive_energy_eV_per_atom": 3.82, "band_gap_eV": 0.0, "states_at_fermi_level_per_eV_per_atom": 0.41, "unenhanced_sommerfeld_coefficient_mJ_per_K2_per_mol_of_atoms": 0.97, "density_g_per_cm3": 6.72, "volume_Å3_per_atom": 29.8, "magnetic_order": "none", "dimensions_of_bonding": 3, "is_polar": false, "nearest_neighbours_Å": {"Y–In": 3.25, "La–In": 3.42}, "neighbours": {"La1": "8 In at 3.43 Å and 4 La at 3.87 Å", "La2": "8 In (4 at 3.42 and 4 at 3.45 Å), 1 Y at 3.84 Å and 4 La at 3.87 Å", "Y": "8 In at 3.25 Å and 2 La at 3.84 Å", "In1": "8 La (4 at 3.42 and 4 at 3.43 Å)", "In2": "4 Y at 3.25 Å, 4 La at 3.45 Å and 1 In at 3.50 Å"}, "shortest_distances_of_other_pairs_Å": {"Y–Y": 3.87}, "lowest_mixture_of_other_formulas": [{"formula": "LaIn", "space_group": "I4/mmm", "share_of_atoms": 0.458, "formation_energy_eV_per_atom": -0.66, "structure_is_from": "our own calculations"}, {"formula": "La2Y3In4", "space_group": "P2_1/c", "share_of_atoms": 0.375, "formation_energy_eV_per_atom": -0.635, "structure_is_by_analogy": true}, {"formula": "La3In5", "space_group": "Cmcm", "share_of_atoms": 0.167, "formation_energy_eV_per_atom": -0.686, "structure_is_by_analogy": true}], "energy_above_that_mixture_meV_per_atom": 19}, "notes_on_the_results": {"notes": ["Started from a learned potential's guess instead, DFT relaxes the crystal into another form, which isn't clearly lower.", "No lower state came from starting with parallel or opposed spins."]}, "run_times": {"relaxation_and_ground_state": ["The learned potential PET-MAD, first guess at the structure, which DFT may not use (8 atoms): 12 s on 4 vCPUs (AMD EPYC).", "r²SCAN single point, 22 runs: from 7 s (8 atoms, 243 k-points, light settings) to 61 s (16 atoms, 81 k-points, spin-polarised, light settings) on 4 vCPUs (AMD EPYC), summing to 7.2 min.", "r²SCAN single point, 6 runs (16 atoms, spin-polarised, light settings): from 14 s (100 k-points) to 36 s (98 k-points) on 16 vCPUs, summing to 2.1 min.", "r²SCAN relaxation (8 atoms, 162 k-points, spin-polarised, 6 steps): 28 s on 16 vCPUs (AMD EPYC).", "r²SCAN relaxation, 2 runs (8 atoms): 13 s (64 k-points, 3 steps) and 15 s (196 k-points, 4 steps) on 4 vCPUs (AMD EPYC).", "r²SCAN single point with band energies (8 atoms, 196 k-points, bands at 111 k-points): 10 s on 16 vCPUs (AMD EPYC).", "Together these used 75 vCPU-minutes."]}}